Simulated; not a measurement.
{"formula": "Ca3TeO6", "space_group": "P2_1/c", "property": "large polarons", "method": {"name": "r²SCAN, by Fröhlich's model and Feynman's solution of it, from the band masses, the Born charges and the vibrations at Γ", "program": "dft", "known_error": "In our tests on six simple semiconductors and halides, the electrons' coupling lay within 20% of the value that follows from measurements in five (listed by Devreese, arXiv:cond-mat/0004497) and was half of it in CuCl (whose measured phonon we took from memory), and holes, edges of d or f bands and compounds of Pb, Bi or Po weren't tested."}, "notes": ["Spin–orbit coupling is left out. Where the edge is made of the p, d or f levels of Te, it can change a mass severalfold, and the other values change with the mass.", "Masses are in electron masses, at the polar phonons' energy from each band edge, and α is the Fröhlich coupling. The model leaves out short-range forces, which can trap a carrier whatever its α.", "Here k is in the reciprocal vectors of the cell that is given.", "The remaining notes are on the crystal's structure and ground state.", "The gap in r²SCAN is typically 20 to 30% too narrow, by our tests."], "caution": "Some of these results are doubtful; see the notes after them.", "structure": {"cell": {"a": 5.566, "b": 5.812, "c": 9.742, "beta": 124.55}, "sites": [["Ca", "2a", 0, 0, 0], ["Ca", "4e", 0.2288, 0.0549, 0.745], ["Te", "2d", 0.5, 0, 0.5], ["O", "4e", 0.1689, 0.1784, 0.4505], ["O", "4e", 0.26, 0.7258, 0.43], ["O", "4e", 0.3885, 0.0542, 0.2752]], "relaxed_in": "r²SCAN", "starting_structure": "a calculated one from the Materials Project"}, "values": {"electron_frohlich_coupling": 2.57, "electron_polaron_binding_meV": 163, "electron_polaron_mass_m_e": 0.98, "hole_frohlich_coupling": null, "hole_polaron_binding_meV": null, "hole_polaron_mass_m_e": null, "mean_longitudinal_polar_phonon_meV": 61}, "ground_state": {"method": "r²SCAN", "program": "dft", "energy_above_hull_meV_per_atom": 0, "magnetic_order": "none"}, "notes_on_the_results": {"notes": ["ε∞ is 3.43 and ε₀ is 13.7, and 1/ε∞ − 1/ε₀, as a mean over directions, is 0.217. The longitudinal polar modes that screen most lie between 30 and 92 meV. One mean stands for them only roughly.", "Electrons, at Γ: the conductivity mass is 0.59, and α uses ⟨√m⟩² = 0.59. Summed over the polar modes, α is 2.57, and with a mean phonon of 61 meV the length √(ħ/2mω) is 10.3 Å. The polaron is bound by 163 meV, and its mass is 0.98.", "Holes, at the zone-boundary point k = (0.5, 0, 0): the conductivity mass is 3.1, and α uses ⟨√m⟩² = 4.6. Summed over the polar modes, α is 7.02, and with a mean phonon of 62 meV the length √(ħ/2mω) is 3.7 Å. The polaron is bound by 505 meV, and its mass is 130. With the band's anisotropy, the coupling is taken to add to the polaron's mass as α = 8.42 would in a round band. By direction and band, the masses run from about 1.8 to 15 or more, so one mass stands for them only roughly. The polaron's binding and mass are unsure, since so strongly coupled a carrier may well trap itself and hop, which a large polaron's model doesn't describe. None of these numbers for the holes counts as a value, since in r²SCAN another valley at a point near k = (0.05, 0.46, 0.43), or a flat stretch of the band, lies within 0.05 eV of their edge, and the model leaves that out."]}, "run_times": {"this_property": ["r²SCAN DFPT Γ-point phonons, permittivity and Born charges with their ground state (20 atoms, 36 k-points, further k-points of its own for the field's response): 42 s on 16 vCPUs (AMD EPYC).", "r²SCAN single point with band energies, 2 runs (20 atoms, 36 k-points, bands at 105 k-points): 10 to 13 s each on 16 vCPUs (AMD EPYC).", "r²SCAN single point with band energies, 2 runs (20 atoms, 36 k-points, bands at 20 k-points): 9 to 17 s each on 4 vCPUs (AMD EPYC).", "Together these used 19 vCPU-minutes."]}}